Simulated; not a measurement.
{"formula": "LaSi3N5", "space_group": "P2_12_12_1", "property": "lattice thermal conductivity", "of": {"temperature_K": 300}, "method": {"name": "the phonons' Boltzmann equation with three-phonon, four-phonon and isotope scattering, and wave-like tunnelling between branches, on forces from r²SCAN", "program": "The DFT code, phono3py 4.13 and FourPhonon 1.3, with our own scripts for the force constants", "known_error": "In our test of r²SCAN near 300 K on 44 crystals that are bonded in three dimensions, it lay typically 13% above single crystals' measured values and 50% above polycrystals', and one in ten was off by a factor of 2."}, "notes": ["The crystal is taken as perfectly ordered, and any mixing of its elements on one kind of site, as in a solid solution, would usually lower the conductivity, and greatly if their masses differ widely.", "The conductivity is a mean over directions, for the perfect lattice as it is at 0 K, whether or not that survives to this temperature.", "The force constants were fitted to the forces in 70 randomly displaced supercells, with Born charges found by perturbation theory with r²SCAN.", "The strongest bonds set the cubic forces' share, which says little of a loosely held atom.", "The carriers' medians are weighted by the heat that each mode carries, and that of the free path needn't be the product of the other two. These medians follow whichever modes still carry the heat, so more scattering can raise them.", "Branches are counted from the lowest at each wavevector.", "The phonons' mesh has 135 wavevectors, and a listed mode's share of the heat is that of all its equivalent wavevectors together. The modes nearest Γ also stand for the longer waves that the mesh misses, so their shares, and those of the lowest frequencies, depend on the mesh.", "Tunnelling between branches is in the conductivity, and is left out of the shares of the heat and of the medians.", "The grains' walls are taken to scatter every phonon.", "Wavevectors q are in the reciprocal axes of the conventional cell.", "The remaining notes are on the crystal's structure and ground state.", "The gap in r²SCAN is typically 20 to 30% too narrow, by our tests."], "caution": "Some of these results are doubtful; see the notes after them.", "values": {"conductivity_W_per_m_K": 7.8, "conductivity_by_axis_W_per_m_K": null, "isotopically_pure_conductivity_W_per_m_K": 7.9, "conductivity_in_100_nm_grains_W_per_m_K": 4.1, "frequency_below_which_heat_is_carried_in_100_nm_grains_cm-1": {"50%": 100, "90%": 417}, "percent_of_heat_by_the_lowest_three_branches_in_100_nm_grains": 48, "lattice_thermal_diffusivity_mm2_per_s": 3.7, "isochoric_heat_capacity_MJ_per_m3_K": 2.11, "heat_carriers": {"median_free_path_nm": 150, "median_speed_km_per_s": 3.5, "median_lifetime_ps": 34, "percent_of_heat_capacity_that_carries_half_the_heat": 0.36}, "frequency_below_which_heat_is_carried_cm-1": {"50%": 59, "90%": 317}, "percent_of_heat_by_frequency_cm-1": {"0 to 50": 31, "50 to 100": 43, "100 to 150": 4, "150 to 200": 5, "200 to 250": 4, "250 to 300": 3, "300 to 350": 3, "350 to 400": 2, "400 to 450": 2, "over 450": 4}, "percent_of_heat_by_branch": {"1": 30, "2": 29, "3": 14, "4": 1, "5": 0, "6": 0, "7 to 108": 25}, "modes_that_carry_the_most_heat": [{"branch": 3, "at": "q = (1/9, 0, 0)", "equivalent_wavevectors": 2, "frequency_cm-1": 65, "speed_km_per_s": 7.5, "lifetime_ps": 39, "percent_of_heat": 6.6}, {"branch": 2, "at": "q = (1/9, 0, 0)", "equivalent_wavevectors": 2, "frequency_cm-1": 40, "speed_km_per_s": 4.9, "lifetime_ps": 78, "percent_of_heat": 5.5}, {"branch": 1, "at": "q = (0, 1/5, 0)", "equivalent_wavevectors": 2, "frequency_cm-1": 39, "speed_km_per_s": 4.1, "lifetime_ps": 95, "percent_of_heat": 5.5}, {"branch": 2, "at": "q = (0, 1/5, 0)", "equivalent_wavevectors": 2, "frequency_cm-1": 44, "speed_km_per_s": 4.8, "lifetime_ps": 66, "percent_of_heat": 5.3}, {"branch": 2, "at": "q = (0, 0, 1/3)", "equivalent_wavevectors": 2, "frequency_cm-1": 45, "speed_km_per_s": 4.0, "lifetime_ps": 67, "percent_of_heat": 4.9}, {"branch": 2, "at": "q = (1/9, 1/5, 0)", "equivalent_wavevectors": 4, "frequency_cm-1": 53, "speed_km_per_s": 3.8, "lifetime_ps": 46, "percent_of_heat": 4.0}, {"branch": 3, "at": "q = (0, 1/5, 0)", "equivalent_wavevectors": 2, "frequency_cm-1": 67, "speed_km_per_s": 6.0, "lifetime_ps": 30, "percent_of_heat": 3.8}, {"branch": 1, "at": "q = (1/9, 0, 0)", "equivalent_wavevectors": 2, "frequency_cm-1": 35, "speed_km_per_s": 4.4, "lifetime_ps": 64, "percent_of_heat": 3.7}], "heat_capacity_weighted_anharmonic_linewidth_percent_of_frequency": 0.89, "cubic_forces_at_classical_thermal_displacements_percent_of_harmonic": 12, "four_phonon_percent_of_heat_carrying_phonons_scattering": 5, "tunnelling_percent_of_conductivity": 7}, "measured": ["Measured: thermal conductivity 4.1 W/(m K) (ceramic)."], "structure": {"cell": {"a": 4.813, "b": 7.849, "c": 11.308}, "sites": [["La", "4a", 0.0033, 0.0592, 0.1686], ["Si", "4a", 0.0092, 0.1624, 0.8404], ["Si", "4a", 0.0194, 0.2935, 0.5834], ["Si", "4a", 0.0184, 0.4676, 0.0414], ["N", "4a", 0.0387, 0.3421, 0.9218], ["N", "4a", 0.158, 0.2071, 0.7068], ["N", "4a", 0.1673, 0.3896, 0.1667], ["N", "4a", 0.1793, 0.9826, 0.9081], ["N", "4a", 0.1963, 0.6517, 0.9924]], "relaxed_in": "r²SCAN", "starting_structure": "a calculated one from the Materials Project"}, "ground_state": {"method": "r²SCAN", "program": "dft", "energy_above_hull_meV_per_atom": 0, "magnetic_order": "none"}, "notes_on_the_results": {"notes": ["The values by direction aren't settled, since the mesh of phonons is too coarse for them.", "The conductivity would be 5% higher without four-phonon scattering, and unchanged in the relaxation-time approximation.", "Our own correction for the longest sound waves, which phono3py's mesh samples poorly, gives 21% of the conductivity.", "Tunnelling isn't calculated again for the mean values without four-phonon scattering, with one isotope of each element and in grains, but is held at 0.53 W/(m K).", "By the fitted force constants, the lowest optical mode at Γ is 86 cm⁻¹, with 76% of its kinetic energy on La, 13% on N and 12% on Si; and the lowest mode of the waves that double the cell, at q = (0, 0, 1/2), is 60 cm⁻¹, with 64% of its kinetic energy on La, 19% on Si and 17% on N.", "A separate calculation of its harmonic spectrum, by frozen waves, found no imaginary mode at its own wavevectors."]}, "run_times": {"this_property": ["Drawing of randomly displaced supercells: 6 s on 4 vCPUs (AMD EPYC).", "r²SCAN single point, 74 runs: from 9 s (144 atoms, 2 k-points) to 60 s (180 atoms, 6 k-points) on 16 vCPUs, summing to 25 min.", "r²SCAN DFPT permittivity and Born charges with their ground state (36 atoms, 24 k-points, further k-points of its own for the field's response): 34 s on 16 vCPUs (AMD EPYC).", "phono3py and FourPhonon, phonon Boltzmann transport with three-phonon scattering and randomly sampled four-phonon processes, after a fit of force constants to given forces (36 atoms, 135 three-phonon q-points): 12 min on 16 vCPUs (AMD EPYC).", "Together these used 10 vCPU-hours."]}}